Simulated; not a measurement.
{"formula": "Bi2FeIrO8", "space_group": "Cmmm", "property": "band gap", "method": {"name": "HSE06, without phonons or spin–orbit coupling", "program": "dft", "known_error": "In our tests HSE06 left no gap in two magnets that are measured to have one of about 1 eV or more."}, "notes": ["Those differ slightly, which adds to the error of any difference between the runs, and can by itself fail a check.", "The calculation keeps the crystal's symmetry, so it could miss a gap that needs orbitals or charges to order, or atoms to pair.", "Spin–orbit coupling, which is left out, can open a gap in a partly filled 4d or 5d shell.", "An atomic sphere holds only a third to three quarters of a 4d or 5d ion's spin.", "The remaining notes are on the crystal's structure and ground state.", "r²SCAN+U can choose the wrong magnetic order, or give one to a crystal that really has none."], "caution": "The crystal's structure or ground state is in some doubt; see the notes after the results.", "structure": {"cell": {"a": 6.749, "b": 6.798, "c": 6.649}, "sites": [["Bi", "4k", 0, 0, 0.2471], ["Fe", "2b", 0.5, 0, 0], ["Ir", "2c", 0.5, 0, 0.5], ["O", "4g", 0.2073, 0, 0], ["O", "4h", 0.217, 0, 0.5], ["O", "8n", 0, 0.3224, 0.2558]], "relaxed_in": "r²SCAN+U (U = 2.5 eV on Fe)", "starting_structure": "a calculated one from the Alexandria database"}, "values": {"band_gap_eV": 0.0, "sizes_of_the_largest_moments_within_atomic_spheres_μB": {"Fe": 3.99, "Ir": 0.51, "O": 0.1}}, "ground_state": {"method": "r²SCAN+U", "program": "dft", "energy_above_hull_meV_per_atom": 99, "band_gap_eV": 0.0, "magnetic_order": "ferrimagnetic", "kind_of_order_is_decided_in_this_method": false}, "notes_on_the_results": {"notes": ["Neither spin has a gap at the Fermi level in HSE06.", "The remaining notes are on the crystal's structure and ground state.", "The crystal's relaxation began in space group P2/m with 12 atoms in the primitive cell, and ended within 0.03 Å of the higher symmetry of space group Cmmm.", "The magnetic order is undecided, since the lowest states are too close to rank with confidence.", "The crystal comes out as a metal with its U, which suits insulators: a U favours moments, and an order of charges or orbitals that would open a gap can be missed.", "The ground state leaves out spin–orbit coupling, which is strong on Ir, and can change or remove the moments, and with them the order and any gap.", "A further run with spin–orbit coupling ended with markedly other moments than the ground state's, which may or may not be the coupling's doing."]}, "run_times": {"this_property": ["HSE06 single point with band energies, 2 runs (12 atoms, 108 k-points, bands at 13 k-points, spin-polarised): 7.7 to 8.8 min each on 16 vCPUs (AMD EPYC).", "PBEsol+U single point, 4 runs (12 atoms, 3×3×3 k-mesh, spin-polarised): 8 to 9 s each on 4 vCPUs (AMD EPYC), summing to 33 s.", "PBEsol+U search for the lowest filling of the orbitals (12 atoms, 3×3×3 k-mesh, spin-polarised, light settings): 32 s on 4 vCPUs (AMD EPYC).", "PBEsol+U single point (12 atoms, 3×3×3 k-mesh, spin-polarised): 10 s on 4 vCPUs (AMD EPYC).", "Together these used 4.5 vCPU-hours."]}}